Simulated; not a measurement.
{"formula": "Ga2O3", "space_group": "C2/m", "property": "point defect", "of": {"defect": "Cl on O's site", "site": ["O", "4i", 0.1642, 0, 0.6092]}, "method": {"name": "r²SCAN supercell at one k-point, searched from several starting structures in PBEsol, corrected for its size, and set against HSE06's band edges, with the energies of the states that are stable or nearly so from a larger supercell of 160 atoms", "program": "VASP 6.6.1, with our DFT code for the band edges and the permittivity, and pydefect 0.10.1 for the correction", "known_error": "Twenty donors' levels were 0.15 eV from measured ones on average, but the seven deeper than 0.1 eV were 0.4 off and the worst 1.4; formation energies were 0.5 eV off for Schottky and Frenkel pairs, nearly all in halides, and a like calculation of neutral oxygen vacancies was 0.8 eV off; those tests had no larger supercell."}, "notes": ["Only the nearest neighbours are listed, so longer bonds may be left out. An element's sites are numbered in the order in which the structure lists them. HSE06 often makes so wide a gap too narrow, by a few tenths of an eV or, in the widest, by over 2 eV, so levels may lie further from one edge or both than is given, and one just inside the true gap may be missed. The edges' error also passes into the formation energies of charged states, and of those with a shallow or localised carrier.", "The remaining notes are on the crystal's structure and ground state.", "The gap in r²SCAN is typically 20 to 30% too narrow, by our tests."], "caution": "Some of these results are doubtful; see the notes after them.", "structure": {"cell": {"a": 12.255, "b": 3.039, "c": 5.808, "beta": 103.81}, "sites": [["Ga", "4i", 0.0905, 0, 0.2948], ["Ga", "4i", 0.3413, 0, 0.1855], ["O", "4i", 0.1642, 0, 0.6092], ["O", "4i", 0.1733, 0, 0.0635], ["O", "4i", 0.4963, 0, 0.7562]], "relaxed_in": "r²SCAN", "starting_structure": "a measured one from the Crystallography Open Database"}, "values": {"host_band_gap_eV": 4.18, "stable_charges": [1, 0], "further_charges_may_be_stable": true, "transition_levels": [{"charges": "+1/0", "above_valence_band_eV": 4.15, "below_conduction_band_eV": 0.03, "kind": "shallow donor"}], "formation_energy_with_fermi_level_at_valence_band_top_eV": {"+1": -1.84, "0": 2.31}, "formation_energy_with_fermi_level_in_mid_gap_eV": 0.25, "growth_for_these_energies": {"favours_the_defect": "most", "chemical_potentials_from_elements_at_0_K_eV": {"Cl": -1.74, "O": -3.36}, "in_equilibrium_with": ["solid GaO from our own calculations", "solid GaOCl from the Materials Project"]}}, "ground_state": {"method": "r²SCAN", "program": "our DFT code", "energy_above_hull_meV_per_atom": 0, "magnetic_order": "none"}, "notes_on_the_results": {"notes": ["Charges from +1 to −1 were calculated, in a supercell of 80 atoms whose images lie 9.5 Å apart. There, at one mean-value k-point, away from Γ, VASP relaxed 26 defect structures with PBEsol, and then, with r²SCAN, the best at each charge that the defect held. A relaxation stops, often at its first step in the second functional, once it is predicted to gain under 4 meV more in the first or 8 meV in the second, and that gain is counted. One that runs out of steps may have up to 50 meV left. The size correction (after Kumagai and Oba) uses a static permittivity of 10.0 to 12.4 by axis. Each of three sites of O had its own search through the charges. The numbers here are for the site O1, on which the defect costs least in r²SCAN, to within 0.05 eV, at a charge of +1.", "Aligned by the mean electrostatic potential, HSE06's valence-band top lies 0.85 eV below r²SCAN's, and its conduction-band bottom 0.33 eV above r²SCAN's, whose gap is 3.00 eV with the supercell's settings. Unless it is said below, a deep level stays put while those edges move, so its depth changes by that edge's shift.", "With r²SCAN, VASP also relaxed the states that are stable or nearly so in a larger supercell, of 160 atoms whose images lie 12.2 Å apart, and corrected them likewise. That changed their energies by +0.02 eV at +1. The results include those changes, while the structures and any other state's energy are the first cell's. Counting from the valence-band top, the first cell alone gave (+1/0) shallow, about 0.03 eV from the conduction-band bottom by a hydrogen-like model.", "The level (+1/0) is shallow: no deeper state of its electron was found by a search that began in PBEsol, and a hydrogen-like model with a calculated band mass of 0.26 free-electron masses binds it by roughly 0.03 eV.", "At a charge of +1, it has 3 Ga at 2.32 to 2.39 Å, where O had 3 Ga at 1.83 to 1.94 Å, and lies 0.4 Å off the site.", "At a charge of −1 the extra electrons spread widely from each of the search's usual starting structures that settled in PBEsol, whose conduction band lies too low. So four distorted starting structures were relaxed again at a k-point where that band lies 1.18 eV higher. None gave a settled structure with those electrons localised in the gap. A DX centre isn't ruled out.", "The levels on the other sites are only for information, and are from r²SCAN's energies in the first supercell, counted from HSE06's valence-band top. On O2 it costs 0.63 eV more in mid-gap, and has (+1/0) shallow, about 0.03 eV from the conduction-band bottom by a hydrogen-like model. On O3 it costs 0.85 eV more in mid-gap, and has (+1/0) shallow, about 0.03 eV from the conduction-band bottom by a hydrogen-like model.", "Cl₂ and O₂ are taken as no richer than at 1000 K and 1 bar, and all else is at 0 K. With the Fermi level less than 1.84 eV above the valence-band top its energy is below zero, so it would form until it had pushed the Fermi level back."]}, "run_times": {"this_property": ["Our DFT code, r²SCAN single point (10 atoms, 96 k-points): 14 s on 4 vCPUs (Intel Xeon).", "Our DFT code, HSE06 single point with band energies (10 atoms, 72 k-points, bands at 5 k-points): 32 s on 16 vCPUs (Intel Xeon).", "Our DFT code, r²SCAN single point with band energies (10 atoms, 200 k-points, bands at 4 k-points): 5 s on 4 vCPUs (Intel Xeon).", "Our DFT code, r²SCAN DFPT Γ-point phonons, permittivity and Born charges with their ground state (10 atoms, 96 k-points, further k-points of its own for the field's response): 20 s on 16 vCPUs (Intel Xeon).", "pydefect, finite-size charge corrections, 24 runs: 2 to 3 s each on 4 vCPUs (AMD EPYC), summing to 53 s.", "Its runs, timed or not, include those on the perfect crystal, and any on an element, but not those behind its hull of competing phases."]}}